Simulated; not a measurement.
{"formula": "CaIr2Si2", "space_group": "I4/mmm", "property": "plasma frequency and Fermi velocity", "method": {"name": "r²SCAN", "program": "The DFT code and BoltzTraP2 26.3.1", "known_error": "In our tests on 28 metals, its plasma frequencies missed the measured ones by 13% in the median and were mostly too high, most of all in the magnets Fe and FeSn, at 1.7 and 2.6 times the measured."}, "notes": ["BoltzTraP2 interpolated the bands from 264 irreducible k-points. The sums over the Fermi surface are at 300 K, without spin–orbit coupling. The plasma frequency is Drude's, unscreened. All electrons are taken to have one mean free path λ, which isn't calculated. Correlations that make electrons heavier are left out."], "structure": {"cell": {"a": 4.087, "c": 9.98}, "sites": [["Ca", "2a", 0, 0, 0], ["Ir", "4d", 0, 0.5, 0.25], ["Si", "4e", 0, 0, 0.3738]], "relaxed_in": "r²SCAN", "starting_structure": "a calculated one from the Open Quantum Materials Database"}, "values": {"plasma_frequency_eV": 4.56, "rms_fermi_velocity_1e5_m_per_s": 7.24, "resistivity_times_mean_free_path_1e-16_ohm_m2": 17.3, "lowest_plasma_frequency_eV": 4.21, "highest_plasma_frequency_eV": 5.2, "resistivity_times_mean_free_path_along_best_axis_1e-16_ohm_m2": 13.9, "resistivity_times_mean_free_path_along_worst_axis_1e-16_ohm_m2": 19.8}, "ground_state": {"method": "r²SCAN", "program": "dft", "energy_above_hull_meV_per_atom": 0, "magnetic_order": "none"}, "notes_on_the_results": {"notes": ["The plasma frequency is 4.21 eV in the ab plane and 5.20 along c, with a root mean square of 4.56. On their own k-mesh, these sums have 0.25 states per eV and atom at the Fermi level.", "The resistivity times λ is 19.8 × 10⁻¹⁶ Ω m² in the ab plane and 13.9 along c, with a harmonic mean of 17.3."]}, "run_times": {"this_property": ["r²SCAN single point with band energies, 3 runs (5 atoms, 512 k-points): from 9 s (bands at 89 k-points) to 16 s (bands at 320 k-points) on 4 vCPUs (AMD EPYC), summing to 38 s.", "BoltzTraP2, band interpolation and Boltzmann transport, 2 runs (5 atoms, 4 bands): 7 s (264 irreducible k-points) and 8 s (89 irreducible k-points) on 4 vCPUs (Intel Xeon).", "Together these used 3.5 vCPU-minutes."]}}